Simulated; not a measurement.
{"formula": "TaVIrPt", "space_group": "Pmmm", "property": "plasma frequency and Fermi velocity", "method": {"name": "r²SCAN", "program": "The DFT code and BoltzTraP2 26.3.1", "known_error": "In our tests on 28 metals, its plasma frequencies missed the measured ones by 13% in the median and were mostly too high, most of all in the magnets Fe and FeSn, at 1.7 and 2.6 times the measured."}, "notes": ["BoltzTraP2 interpolated the bands from 723 irreducible k-points. The sums over the Fermi surface are at 300 K, without spin–orbit coupling. The plasma frequency is Drude's, unscreened. All electrons are taken to have one mean free path λ, which isn't calculated. Correlations that make electrons heavier are left out.", "These are the figures of the magnetic order that is given, and can change much with that order."], "caution": "The crystal's structure or ground state is in some doubt; see the notes after the results.", "structure": {"cell": {"a": 3.902, "b": 3.88, "c": 3.975}, "sites": [["Ta", "1a", 0, 0, 0], ["V", "1d", 0.5, 0, 0.5], ["Ir", "1f", 0.5, 0.5, 0], ["Pt", "1g", 0, 0.5, 0.5]], "relaxed_in": "r²SCAN", "starting_structure": "a calculated one from the Alexandria database"}, "values": {"plasma_frequency_eV": 4.61, "rms_fermi_velocity_1e5_m_per_s": 4.94, "resistivity_times_mean_free_path_1e-16_ohm_m2": 12.6, "lowest_plasma_frequency_eV": 4.31, "highest_plasma_frequency_eV": 5.05, "resistivity_times_mean_free_path_along_best_axis_1e-16_ohm_m2": 11.1, "resistivity_times_mean_free_path_along_worst_axis_1e-16_ohm_m2": 13.6}, "ground_state": {"method": "r²SCAN", "program": "dft", "energy_above_hull_meV_per_atom": 25, "magnetic_order": "antiferromagnetic"}, "notes_on_the_results": {"notes": ["The plasma frequency is 5.05 eV along b, 4.45 along c and 4.31 along a, with a root mean square of 4.61. On their own k-mesh, these sums have 0.50 states per eV and atom at the Fermi level.", "The resistivity times λ is 11.1 × 10⁻¹⁶ Ω m² along b, 13.6 along a and 13.6 along c, with a harmonic mean of 12.6.", "The remaining notes are on the crystal's structure and ground state.", "Only some starts reach its moments, and DFT often gives such a metal moments that the real one lacks, so this one's may not be real."]}, "run_times": {"this_property": ["r²SCAN single point with band energies, 6 runs (8 atoms, 1,728 k-points, spin-polarised): from 21 s (bands at 283 k-points) to 43 s (bands at 361 k-points) on 16 vCPUs, summing to 3.4 min.", "BoltzTraP2, band interpolation and Boltzmann transport, 3 runs (8 atoms, 16 bands): from 8 s (111 irreducible k-points) to 14 s (723 irreducible k-points) on 4 vCPUs (Intel Xeon), summing to 32 s.", "Together these used 56 vCPU-minutes."]}}